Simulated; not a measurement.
{"formula": "MoO3", "space_group": "Pnma", "property": "the electronic and static permittivities, Born charges and optical vibrations at Γ", "method": {"name": "the dielectric response, starting from the crystal as relaxed in PBE+D3", "program": "our DFT code", "run_in": "PBE+D3", "as_run": ["Our DFT code calculated the response to a field and the vibrations at Γ by perturbation theory in PBE+D3, for the relaxed crystal."], "by_quantity": ["birefringence: PBE+D3, of the electrons alone, at long wavelengths; in size", "refractive index: PBE+D3, of the electrons alone, at long wavelengths"], "in_general": "Perturbation theory gives the electronic permittivity and, except in most magnets, the Born charges. Where it can't take the ground state's functional, another stands in. Harmonic vibrations give the ions' part. Against measurements, r²SCAN's electronic permittivity was typically 5% off (HSE06's 2%), at worst 31% high or 66% low, and the top frequency 3%. Across 120 crystals, r²SCAN's static permittivity was typically 4% off below 20, and 21% above. Our DFT code gives the electrons' response and force constants. A repeat uses VASP. Our own scripts take slopes where runs give only forces or Berry phases, impose symmetry and sum rules, find the modes, and apply Gonze and Lee's formulas."}, "notes": ["Our DFT code calculated the response to a field and the vibrations at Γ by perturbation theory in PBE+D3, for the relaxed crystal."], "caution": "Some of these results are doubtful; see the notes after them.", "structure": {"cell": {"a": 14.503, "b": 3.674, "c": 3.919}, "sites": [["Mo", "4c", 0.1043, 0.25, 0.0759], ["O", "4c", 0.0881, 0.25, 0.5197], ["O", "4c", 0.2195, 0.25, 0.0376], ["O", "4c", 0.4335, 0.25, 0.4994]], "relaxed_in": "PBE+D3", "starting_structure": "a measured one from the Crystallography Open Database"}, "values": {"electronic_permittivity": 5.27, "static_permittivity": 16.8, "refractive_index": 2.297, "birefringence": 0.481, "lowest_optical_vibration_at_Γ_in_cm⁻¹": 40, "highest_vibration_at_Γ_without_the_longitudinal_shift_in_cm⁻¹": 1030, "highest_vibration_at_Γ_with_the_longitudinal_shift_in_cm⁻¹": 1032}, "notes_on_the_results": {"notes": ["Electronic permittivity ε∞, with the ions held: 4.07 along a, 6.24 along b and 5.51 along c, with a mean of 5.27. Well below the gap and above the vibrations, the mean gives a refractive index of 2.297, and the birefringence is 0.481. Light that passes straight through the layers has indices of 2.347 and 2.499, which differ by 0.151.", "Born charges in e, as means over directions: Mo +6.29 (principal values +4.25, +6.74 and +7.88), O1 −2.24 (principal values −4.94, −1.19 and −0.60), O2 −1.10 (principal values −2.23, −0.55 and −0.52), O3 −2.94 (principal values −6.16, −1.65 and −1.02).", "Static permittivity, with the ions free and the cell held: 6.17 along a, 32.9 along b and 11.4 along c, with a mean of 16.8. For a field straight across the layers it is 6.17. Of the 11.5 that the ions add to the mean, 4.70 comes from the vibration at 255 cm⁻¹ (kinetic energy 70% O and 30% Mo), 2.26 from that at 520 cm⁻¹ (97% O) and 1.92 from that at 182 cm⁻¹ (100% O). The polar vibrations' mean frequency, weighted by what each adds and taken over inverse squares, is 274 cm⁻¹. That leaves out those under 182 cm⁻¹, which together add only 0.01.", "Optical vibrations at Γ, without the longitudinal shift, run from 40 to 1030 cm⁻¹, and number 45. The lowest one's kinetic energy is 67% Mo and 33% O, and the highest one's 85% O and 15% Mo. With the field that a long polar wave brings, the highest frequency in any direction is 1032 cm⁻¹."], "on_the_method": {"caveats": ["D3's coefficients change steeply with this crystal's size, which may have given it a false cell, energy, modulus or magnetic order."]}}, "run_times": {"this_calculation": ["Our DFT code, PBE+D3 DFPT Γ-point phonons, permittivity and Born charges with their ground state (16 atoms, 72 k-points, 288-point k-mesh for the field's response in a reduced basis): 81 s on 16 vCPUs (AMD EPYC)."]}}